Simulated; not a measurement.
{"formula": "SrPd3Hf4O12", "space_group": "Im-3", "property": "electric field gradients and quadrupole couplings", "method": {"name": "r²SCAN", "program": "dft", "known_error": "In our tests on 74 crystals, 83 quadrupole couplings of various elements lay typically 10% from the measured ones, and within 25% four times in five, though small ones can be far off."}, "notes": ["The gradients are for atoms at rest. Vzz is the tensor's principal value of largest size. A coupling is the size of eQVzz/h, for the isotope's tabulated quadrupole moment Q (Stone, IAEA, INDC(NDS)-0833, 2021).", "Spin–orbit coupling is left out, which can move the gradients at and beside Hf. In our tests it moved some heavy elements' by next to nothing, and Bi's in Bi₂Se₃ by over half.", "The remaining notes are on the crystal's structure and ground state.", "In our tests on compounds of Rh, Ir, Pd, Pt or Au with oxygen or a halogen, the gap in r²SCAN was typically 30 to 50% narrower than HSE06's, which may itself be too wide."], "structure": {"cell": {"a": 7.849}, "sites": [["Sr", "2a", 0, 0, 0], ["Pd", "6b", 0, 0.5, 0.5], ["Hf", "8c", 0.25, 0.25, 0.25], ["O", "24g", 0, 0.1715, 0.3007]], "relaxed_in": "r²SCAN", "starting_structure": "a calculated one from the Alexandria database"}, "values": {"sites": {"Sr": {"Vzz_1e21_V_per_m2": 0.0}, "Pd": {"Vzz_1e21_V_per_m2": null}, "Hf": {"Vzz_1e21_V_per_m2": -8.47, "asymmetry": 0.0, "isotope": "177Hf", "quadrupole_coupling_size_MHz": 690, "highest_NQR_line_MHz": 148}, "O": {"Vzz_1e21_V_per_m2": 7.08, "asymmetry": 0.35, "Vzz_axis": "towards a neighbouring Pd", "isotope": "17O", "quadrupole_coupling_size_MHz": 4.38, "highest_NQR_line_MHz": 1.29}}}, "ground_state": {"method": "r²SCAN", "program": "dft", "energy_above_hull_meV_per_atom": 83, "magnetic_order": "none"}, "notes_on_the_results": {"notes": ["In 10²¹ V/m², Vzz comes out as −21.7 (asymmetry 0.16) at Pd. That isn't given as a value, since it's what is left of large parts that cancel, on which our codes have disagreed.", "By Löwdin's projections, O's p orbital along the axis of Vzz holds 1.56 electrons, and the two across it 1.71 each on average. These counts move charge from anions to cations, so they compare only between sites with like neighbours, and to about 0.03 electron. In our tests an imbalance of under 0.2 electron followed the gradient poorly."]}, "run_times": {"this_property": ["r²SCAN single point with electric field gradients (20 atoms, 6×6×6 k-mesh): 15 s on 4 vCPUs (AMD EPYC).", "r²SCAN single point (20 atoms, 6×6×6 k-mesh): 21 s on 4 vCPUs (AMD EPYC).", "Together these used 2.4 vCPU-minutes."]}}